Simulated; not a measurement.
{"formula": "In8GaBi2", "space_group": "Immm", "property": "electric field gradients and quadrupole couplings", "method": {"name": "r²SCAN", "program": "dft", "known_error": "In our tests on 74 crystals, 83 quadrupole couplings of various elements lay typically 10% from the measured ones, and within 25% four times in five, though small ones can be far off."}, "notes": ["The gradients are for atoms at rest. Vzz is the tensor's principal value of largest size. A coupling is the size of eQVzz/h, for the isotope's tabulated quadrupole moment Q (Stone, IAEA, INDC(NDS)-0833, 2021, and for Bi arXiv:2503.19488). A site's number counts its element's sites in the structure's order. The gradients are calculated with harder PAW data than usual, which can change the gradients at elements other than Bi by about a tenth.", "Spin–orbit coupling is left out, which can move the gradients at and beside In and Bi. In our tests it moved some heavy elements' by next to nothing, and Bi's in Bi₂Se₃ by over half."], "caution": "Some of these results are doubtful; see the notes after them.", "values": {"sites": {"In1": {"Vzz_1e21_V_per_m2": 2.38, "asymmetry": 0.66, "isotope": "115In", "quadrupole_coupling_size_MHz": 44.4, "highest_NQR_line_MHz": 7.14}, "In2": {"Vzz_1e21_V_per_m2": 4.95, "asymmetry": 0.68, "isotope": "115In", "quadrupole_coupling_size_MHz": 92.5, "highest_NQR_line_MHz": 14.8}, "In3": {"Vzz_1e21_V_per_m2": 1.57, "asymmetry": 0.15, "isotope": "115In", "quadrupole_coupling_size_MHz": 29.4, "highest_NQR_line_MHz": 4.89}, "Ga": {"Vzz_1e21_V_per_m2": 5.46, "asymmetry": 0.15, "isotope": "69Ga", "quadrupole_coupling_size_MHz": 22.6, "highest_NQR_line_MHz": 11.3}, "Bi": {"Vzz_1e21_V_per_m2": 19.3, "asymmetry": 0.95, "Vzz_axis": "along c", "isotope": "209Bi", "quadrupole_coupling_size_MHz": 197, "highest_NQR_line_MHz": 30.3}}}, "structure": {"cell": {"a": 4.404, "b": 8.238, "c": 16.773}, "sites": [["In", "4g", 0, 0.3151, 0], ["In", "4i", 0, 0, 0.1193], ["In", "8l", 0, 0.2007, 0.3644], ["Ga", "2b", 0, 0.5, 0.5], ["Bi", "4j", 0.5, 0, 0.2584]], "relaxed_in": "r²SCAN", "starting_structure": "a calculated one from the Alexandria database"}, "ground_state": {"method": "r²SCAN", "program": "dft", "energy_above_hull_meV_per_atom": 64, "magnetic_order": "none"}, "notes_on_the_results": {"notes": ["At Bi, a coarser mesh of k-points changes the gradient by 13%.", "By Löwdin's projections, Bi's p orbital along the axis of Vzz holds 0.99 electrons, and the two across it 1.08 each on average. These counts move charge from anions to cations, so they compare only between sites with like neighbours, and to about 0.03 electron. In our tests an imbalance of under 0.2 electron followed the gradient poorly.", "At In1, In2, In3 and Ga, a coarser mesh of k-points may change the gradient by up to a quarter, or by 0.04 × 10²¹ V/m² where it is small.", "Where the asymmetry is near 1, Vzz's sign and axis say little."]}, "run_times": {"this_property": ["r²SCAN single point with electric field gradients (11 atoms, 648 k-points, 800 eV cutoff): 54 s on 16 vCPUs (AMD EPYC).", "r²SCAN single point with electric field gradients (11 atoms, 288 k-points, 800 eV cutoff): 2.2 min on 4 vCPUs (AMD EPYC).", "r²SCAN single point (11 atoms, 288 k-points): 36 s on 4 vCPUs (AMD EPYC).", "Together these used 26 vCPU-minutes."]}}